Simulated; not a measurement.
{"formula": "FePt12Ga3", "space_group": "P4/mmm", "property": "electric field gradients and quadrupole couplings", "method": {"name": "r²SCAN", "program": "dft", "known_error": "These runs use the DFT code's usual PAW data, as the ground state did."}, "notes": ["The gradients are for atoms at rest. Vzz is the tensor's principal value of largest size. A coupling is the size of eQVzz/h, for the isotope's tabulated quadrupole moment Q (Stone, IAEA, INDC(NDS)-0833, 2021). A site's number counts its element's sites in the structure's order.", "Spin–orbit coupling is left out, which can move the gradients at and beside Pt. In our tests it moved some heavy elements' by next to nothing, and Bi's in Bi₂Se₃ by over half.", "The remaining notes are on the crystal's structure and ground state.", "r²SCAN puts the magnetic metals Cr, Fe and Co too low in energy beside many of their compounds, so one that has been made can seem unstable, most of all where that element is among its competing phases.", "r²SCAN can give a metal moments that are too large, or that the real one lacks, and can choose the wrong order."], "caution": "Some of these results are doubtful; see the notes after them.", "values": {"sites": {"Fe": {"Vzz_1e21_V_per_m2": -0.76, "asymmetry": 0.13}, "Pt1": {"Vzz_1e21_V_per_m2": -7.89, "asymmetry": 0.21, "Vzz_axis": "along c"}, "Pt2": {"Vzz_1e21_V_per_m2": -12.7, "asymmetry": 0.02, "Vzz_axis": "along c"}, "Pt3": {"Vzz_1e21_V_per_m2": -12.8, "asymmetry": 0.02, "Vzz_axis": "along c"}, "Pt4": {"Vzz_1e21_V_per_m2": -9.37, "asymmetry": 0.16, "Vzz_axis": "at right angles to c"}, "Pt5": {"Vzz_1e21_V_per_m2": -14.5, "asymmetry": 0.09, "Vzz_axis": "at right angles to c"}, "Ga1": {"Vzz_1e21_V_per_m2": 0.23, "asymmetry": 0.05, "isotope": "69Ga", "quadrupole_coupling_size_MHz": 0.945, "highest_NQR_line_MHz": 0.472}, "Ga2": {"Vzz_1e21_V_per_m2": 0.11, "asymmetry": 0.49, "isotope": "69Ga", "quadrupole_coupling_size_MHz": 0.457, "highest_NQR_line_MHz": 0.238}}}, "structure": {"cell": {"a": 3.901, "c": 15.624}, "sites": [["Fe", "1a", 0, 0, 0], ["Pt", "1c", 0.5, 0.5, 0], ["Pt", "1d", 0.5, 0.5, 0.5], ["Pt", "2h", 0.5, 0.5, 0.2492], ["Pt", "4i", 0, 0.5, 0.1233], ["Pt", "4i", 0, 0.5, 0.3747], ["Ga", "1b", 0, 0, 0.5], ["Ga", "2g", 0, 0, 0.2506]], "relaxed_in": "r²SCAN", "starting_structure": "a calculated one from the Alexandria database"}, "ground_state": {"method": "r²SCAN", "program": "dft", "energy_above_hull_meV_per_atom": 14, "magnetic_order": "antiferromagnetic"}, "notes_on_the_results": {"notes": ["By Löwdin's projections in the DFT code, Pt2's d orbitals hold 8.94 electrons, and dxy + dx²−y² − (dxz + dyz)/2 − dz² is +0.06, with z along the axis of Vzz; Pt3's d orbitals hold 8.96 electrons, and dxy + dx²−y² − (dxz + dyz)/2 − dz² is +0.05, with z along the axis of Vzz; Pt5's d orbitals hold 8.95 electrons, and dxy + dx²−y² − (dxz + dyz)/2 − dz² is +0.05, with z along the axis of Vzz. These counts move charge from anions to cations, so they compare only between sites with like neighbours, and to about 0.03 electron. A positive imbalance makes Vzz more positive, but uneven p orbitals, which aren't counted, often outweigh it.", "The gradient at Pt1, Pt2, Pt3, Pt4 and Pt5 is what is left of large parts that cancel.", "At Fe, Ga1 and Ga2, a coarser mesh of k-points may change the gradient by up to a quarter, or by 0.04 × 10²¹ V/m² where it is small.", "We haven't compared a gradient at Pt1, Pt2, Pt3, Pt4 and Pt5 with measurement, so the known error doesn't cover it.", "The gradients are those of the magnetic state, whose order, uneven filling of the orbitals or slight distortion can give a site a gradient or an asymmetry that the structure's symmetry forbids. Where it makes a site's atoms differ, the largest is given. Vzz runs from −9.37 to −8.85 at Pt4. An NQR line leaves out the hyperfine field of that order, which would split it."]}, "run_times": {"this_property": ["r²SCAN single point with electric field gradients (32 atoms, 224 k-points, spin-polarised): 25 min on 16 vCPUs (Intel Xeon).", "r²SCAN single point with electric field gradients on a coarser k-mesh as a check (32 atoms, 112 k-points, spin-polarised): 1.8 min on 16 vCPUs (Intel Xeon).", "r²SCAN single point (32 atoms, 352 k-points, spin-polarised): 4.5 min on 16 vCPUs (Intel Xeon).", "Together these used 8.2 vCPU-hours."]}}